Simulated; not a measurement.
{"formula": "SrScRuO6", "space_group": "P312", "property": "orbital make-up of the electronic states", "method": {"name": "r²SCAN, with Löwdin's projections of the states", "program": "our DFT code", "known_error": "In our tests on 61 crystals, our DFT code and VASP agreed within 0.05 eV on a centre and 1 point on a share nine times in ten, but another choice of orbitals often changes a share by 10 to 60% of itself, and typically moves a centre by 0.1 eV, or by 0.3 for an early metal's d and 0.7 for a metal's p."}, "notes": ["Our DFT code projects the states on free atoms' orbitals, made orthogonal by Löwdin's method, and our own script averages over energy, so counts and shares are approximate.", "A shell's centre is the mean energy of the middle 80% of its filled states, over all its element's atoms, and its marks are the means around their 10% and 90% points. Its count includes its share of the bonds, so a formally empty shell has one too.", "What a shell has below the lowest energy that is counted, as in the 2s bands of N, O and F, is left out, so its count can be short.", "Energies are from the Fermi level, and states are counted down to −12 eV. A shell may have gaps between its marks, so its centre is a mean and needn't be a level. Weight in a distant band can pull a mark far out, and the centre too.", "Densities of states are of both spins, and are converged to about 5%, except beside narrow peaks and in dips. Those at the Fermi level are averaged over about 0.1 eV, so beside a steep edge they take in its tail.", "The rest of the states lies in shells that aren't named, such as most elements' outer s, or in no orbital, as between the atoms. Most metals' empty p shells aren't projected on, so their neighbours' counts and shares take in part of that weight.", "The empty d shell of Sr is projected on for the shares, and not for the counts.", "The d shells of Sr and Sc are wide enough to take in part of the neighbours' states, so their weight in the filled states and at the Fermi level can be too high.", "The remaining notes are on the crystal's structure and ground state.", "Without a U, r²SCAN can turn an insulating oxide or halide with moments into a metal.", "r²SCAN can give a metal moments that are too large, or that the real one lacks, and can choose the wrong order."], "caution": "The crystal's structure or ground state is in some doubt; see the notes after the results.", "structure": {"cell": {"a": 5.277, "c": 5.287}, "sites": [["Sr", "1a", 0, 0, 0], ["Sc", "1d", "1/3", "2/3", 0.5], ["Ru", "1f", "2/3", "1/3", 0.5], ["O", "6l", 0.3872, 0.0284, 0.7025]], "relaxed_in": "r²SCAN", "starting_structure": "a calculated one from the Alexandria database"}, "values": {"filled_shells": {"Sc 3d": {"electrons_per_atom": 1.2, "centre_eV": -3.15, "lower_mark_eV": -5.8, "upper_mark_eV": -1.4}, "Ru 4d": {"electrons_per_atom": 5.2, "centre_eV": -5.68, "lower_mark_eV": -6.2, "upper_mark_eV": -2.5}, "O 2p": {"electrons_per_atom": 4.8, "centre_eV": -2.71, "lower_mark_eV": -5.7, "upper_mark_eV": -1.2}}, "states_at_the_fermi_level_per_eV_per_atom": 0.33, "mean_states_per_eV_per_atom_in_ranges_from_the_fermi_level": {"−1.5 to 0 eV": 0.52, "−0.3 to 0 eV": 0.36, "0 to 0.3 eV": 0.51, "0 to 1.5 eV": 0.37}, "shares_at_the_fermi_level_percent": {"O 2p": 53, "Ru 4d": 39, "Sr 4d": 2, "Sc 3d": 2, "the rest": 3}, "states_at_the_fermi_level_per_eV_per_atom_of_its_element": {"Sr 4d": 0.072, "Sc 3d": 0.069, "Ru 4d": 1.16, "O 2p": 0.26}}, "ground_state": {"method": "r²SCAN", "program": "our DFT code", "energy_above_hull_meV_per_atom": 155, "magnetic_order": "ferromagnetic", "kind_of_order_is_decided_in_this_method": false}, "notes_on_the_results": {"notes": ["Within 1.5 eV of the Fermi level the density of states, per eV and atom and averaged over about 0.1 eV, is highest (1.58) at −1.35 eV. It stays above half of that from −2.58 to −1.07 eV, which reaches beyond those 1.5 eV. Within 1.5 eV of the Fermi level it is lowest (0.000) at the upper end of that range.", "The remaining notes are on the crystal's structure and ground state.", "The magnetic order is undecided, since the lowest states are too close to rank with confidence.", "The Ru ions lie on a symmetry axis and, by a rough count from the net moment, may have their d level partly filled. Uniform strains that split it led to no clearly lower state, but no run started from a Jahn–Teller distortion that alternates from ion to ion. So r²SCAN could have missed a gap that needs such a distortion, or an order of the orbitals or charges.", "The ground state leaves out spin–orbit coupling, which is strong on Ru, and can change or remove the moments, and with them the order and any gap."]}, "run_times": {"this_property": ["Our DFT code, r²SCAN single point with density of states, 2 runs (9 atoms, 448 k-points, 2,925-point k-mesh for the density of states, spin-polarised): 56 s each on 16 vCPUs (AMD EPYC).", "Of these, the runs added for the analysis of the shells (methods run: r²SCAN) used 15 vCPU-minutes.", "Of these, the runs added for the analysis of the Fermi level (methods run: r²SCAN) used 15 vCPU-minutes.", "A calculation may also rest on runs that weren't added for it."]}}